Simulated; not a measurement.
{"step": "CF3CHO* → CF3CO* + H*", "face": "Ir(111)", "about": "Part of a network of reactions for the thermal atomic layer deposition of Ir on itself. The slab was cut from the crystal at rev-vdW-DF2's lattice (a = 3.859 Å), and is 11.1 Å thick, with its lowest 67% of atoms held. In rev-vdW-DF2's tests of this slab with Cl, CO and an adatom, a finer k-mesh than the energies' moved an energy of adsorption by up to 0.02 eV (1.0%), a wider cell (where the site was the same) by 0.05 eV (2.3%), and more held layers by 0.06 eV (2.9%), where the percentages are of those energies' mean size.", "method": "Plane-wave PAW DFT in our DFT code. rev-vdW-DF2 made the structures and vibrations, from starts that learned potentials proposed, and r²SCAN+rVV10, optB88-vdW and RPBE are single points on those structures. optB88-vdW is close kin to rev-vdW-DF2, so their agreement shows little, and RPBE has no dispersion, so it binds large fragments too weakly. A star marks what is adsorbed. Each fragment is alone in its cell on a clean face, where a film that grows is crowded and rough. Energies are electronic, with no zero-point energy unless they say so. The slab is Ir96, with its lowest 64 atoms held, in a cell of 1.03 nm² by 27.5 Å, with a dipole correction. Its k-mesh is 2×2 shifted for structures and 3×3 shifted for energies, which are extrapolated from a Gaussian smearing of 0.2 eV. Each energy had a search for lower electronic states. rev-vdW-DF2's also tested for a magnet, and the other methods have spin only where it found one. Wavenumbers are with the slab held still, so by the reduced mass the stretch of a bond to one of its atoms is too low, by up to about half where that atom is much the lighter. Reactants and products are each at their lowest found, and apart, from runs that aren't among those timed here. Free molecules and solids were relaxed in rev-vdW-DF2 too, in cells and meshes of their own, and each method has one cutoff for them and the slab. Atoms count as bonded within 1.22 times the sum of their covalent radii plus 0.1 Å, and hollows of different stacking aren't told apart.", "search": "The learned potential PET-MAD began 18 scans and 40 guesses with the bonds half made, and refined the lowest, which it also tried at 24 other places. Another learned potential climbed from 32 copies of the lowest tops. DFT tried 3 of the lowest paths, and a lower one may exist. Moves between sites and conformers are taken to be faster than the step. One calculator jumped between all these structures, which is the likely cause of any warning on its trajectory's energy.", "known_errors": ["Against 15 barriers of small molecules on Ru, Rh, Ir and NiAl, derived from measurements (three are those of functionals that match molecular beams, one of them RPBE), the mean absolute error was 0.41 eV (46% of the mean size) in rev-vdW-DF2, 0.50 (55%) in r²SCAN+rVV10, 0.35 (39%) in optB88-vdW and 0.16 (18%) in RPBE. On average rev-vdW-DF2 put the 7 from the gas 0.56 eV (77%) too low, the 5 splittings on the surface 0.29 eV (31%) too low and the 3 recombinations 0.28 eV (22%) too high. In rev-vdW-DF2, 29 differences between them of over 0.2 eV (0.87 on average) were 58% off, and 86% had the right sign. So rev-vdW-DF2 missed our pass mark (0.2 eV and 25%, with differences under 50% off and 85% right in sign). RPBE met it. Trends between faces are barely tested. No measured case had a halogen, a precursor or a large ligand, or was on Mo or a silicide.", "A random 162 steps were searched again on PET-MAD alone, about three times as hard and from another seed. In rev-vdW-DF2 its top was over 0.1 eV lower (about 14% of a typical barrier) in 24, and that much higher in 11. Only 10 of the lower ones were converged saddles that lead to the products, and those were at most 0.5 eV lower.", "As a test of the program alone, VASP made r²SCAN+rVV10 single points on the same structures for 1099 steps of smaller fragments without spin. Its barriers differed from our DFT code's by a mean 0.004 eV (0.6% of their mean size), and by at most 0.03."], "outcome": "The top is a saddle that was converged on DFT's forces, with a negative curvature along its mode. DFT relaxations from its two sides gave the structures before and after it. Those could stop at 0.05 eV/Å, so either may be a shelf and no true minimum. The saddle's mode hardly changes the reacting C–H distance, so it's mainly another motion, such as a turn, a slide or an approach to the slab.", "top_above_the_reactants_eV": {"rev-vdW-DF2": 0.18, "r²SCAN+rVV10": 0.22, "optB88-vdW": 0.22, "RPBE": 0.09, "range": "0.13 eV, 73% of their mean size (0.04 eV without RPBE)"}, "top_above_the_free_molecule_eV": {"rev-vdW-DF2": -0.95, "r²SCAN+rVV10": -1.28, "optB88-vdW": -0.93, "RPBE": 0.07, "range": "1.35 eV, 167% of their mean size (0.35 eV without RPBE)", "signs": "differ, but only by RPBE's"}, "reaction_energy_eV": {"rev-vdW-DF2": -0.53, "r²SCAN+rVV10": -0.58, "optB88-vdW": -0.51, "RPBE": -0.7, "range": "0.19 eV, 33% of their mean size (0.07 eV without RPBE)", "signs": "agree"}, "rates": {"about": "By transition-state theory, at kT/h over the highest in free energy of the top and the two sides, with no tunnelling, diffusion or count of equivalent paths. Where two fragments meet, a constant is per site, and is to be multiplied by both coverages. The adsorbate's atoms vibrate harmonically on a rigid slab, with imaginary modes and those under 50 cm⁻¹ raised to that, which understates the entropy of what is loosely bound.", "°C": [200, 300, 400], "forward": {"rev-vdW-DF2_zero_point_change_to_the_top_eV": -0.07, "rev-vdW-DF2_prefactor_over_the_top_at_300_°C_per_s": "1.8e+12", "log10_rate_constant_per_s": {"rev-vdW-DF2": [11.1, 11.3, 11.4], "r²SCAN+rVV10": [10.7, 11.0, 11.2], "optB88-vdW": [10.7, 11.0, 11.2], "RPBE": [12.0, 12.1, 12.1], "range": [1.3, 1.1, 0.9], "range_without_RPBE": [0.4, 0.3, 0.2]}}, "backward": {"rev-vdW-DF2_zero_point_change_to_the_top_eV": 0.04, "rev-vdW-DF2_prefactor_over_the_top_at_300_°C_per_s": "7.6e+11", "log10_rate_constant_per_s": {"rev-vdW-DF2": [3.9, 5.3, 6.2], "r²SCAN+rVV10": [3.0, 4.5, 5.6], "optB88-vdW": [3.8, 5.2, 6.2], "RPBE": [3.1, 4.6, 5.7], "range": [0.9, 0.8, 0.6], "range_without_RPBE": [0.9, 0.8, 0.6]}}, "from_the_gas": {"about": "Of an ideal gas that is trapped at every collision, and then either leaves or takes this step, on 15 sites a nm².", "collisions_per_site_and_s_at_10_Pa": [8200.0, 7400.0, 6800.0], "log10_chance_per_collision": {"rev-vdW-DF2": [0.0, 0.0, 0.0], "r²SCAN+rVV10": [0.0, 0.0, 0.0], "optB88-vdW": [0.0, 0.0, 0.0], "RPBE": [-6.8, -6.7, -6.5], "range": [6.8, 6.7, 6.5], "range_without_RPBE": [0.0, 0.0, 0.0]}}}, "in_rev-vdW-DF2": {"apart": {"CF3CHO*": "O to 2 Ir; C to 1 Ir", "H*": "H to 1 Ir", "CF3CO*": "O to 1 Ir; C to 1 Ir"}, "along_the_path": {"before": {"eV_against_the_top_on_the_structures_mesh": -0.13, "parting_C2–H3_Å": 1.11, "bonded": "O to 1 Ir; C to 1 Ir"}, "top": {"eV_against_the_top_on_the_structures_mesh": 0.0, "parting_C2–H3_Å": 1.2, "bonded": "O to 1 Ir; C to 1 Ir"}, "after": {"eV_against_the_top_on_the_structures_mesh": -0.64, "parting_C2–H3_Å": 2.72, "bonded": "O to 1 Ir; C to 1 Ir; H to 1 Ir"}}, "at_the_top": {"bonds_to_the_slab_Å": {"O1–Ir(s)": [2.03], "C2–Ir(s)": [2.12]}, "own_bonds_Å": {"O1–C2": 1.35, "C2–H3": 1.2, "C2–C4": 1.54, "C4–F5": 1.35, "C4–F6": 1.35, "C4–F7": 1.35}, "bader_charge_e": -0.52, "bader_charges_e": {"O1": -0.93, "C2": 0.51, "H3": 0.0, "C4": 1.78, "F5": -0.64, "F6": -0.61, "F7": -0.63}, "work_function_eV": {"clean": 5.75, "with_it": 6.06}, "d_band_centre_of_the_bonded_atoms_when_clean_eV": -2.13, "largest_move_of_a_slab_atom_Å": 0.1, "wavenumbers_cm-1": "29i 48 70 127 180 221 264 397 459 494 539 556 668 822 949 1056 1092 1108 1159 1255 1911", "structure_Å": "O1 0.00 0.00 2.00; C2 0.13 -1.34 1.93; H3 -0.96 -1.83 1.88; C4 0.75 -1.94 3.21; F5 0.69 -3.29 3.19; F6 0.07 -1.52 4.31; F7 2.03 -1.57 3.36; Ir(s) -0.29 0.52 0.07; Ir(s) 1.06 -1.88 0.10"}}, "notes": ["No barrier was sought between the gas and its adsorbed state."], "run_times": ["a search for a fragment's poses with the learned potential PET-MAD (103 atoms): 767 s on 16 vCPUs (AMD EPYC).", "a search for a step's saddles with the learned potential PET-MAD (103 atoms): 964 s on 16 vCPUs (AMD EPYC).", "rev-vdW-DF2 search for a saddle and its ends in our DFT code, with the learned potential PET-MAD choosing the steps, 2 runs (103 atoms): 644 to 1,668 s each on 16 vCPUs (AMD EPYC, Intel Xeon).", "rev-vdW-DF2 relaxation of a slab in our DFT code (96 atoms): 58 s on 16 vCPUs (AMD EPYC).", "rev-vdW-DF2 single point on a slab in our DFT code, with a search for lower electronic states, 3 runs (96 to 103 atoms): 30 to 463 s each on 16 vCPUs (AMD EPYC).", "r²SCAN+rVV10 single point on a slab in our DFT code, with a search for lower electronic states, 2 runs (96 to 103 atoms): 206 to 314 s each on 16 vCPUs (AMD EPYC).", "optB88-vdW single point on a slab in our DFT code, with a search for lower electronic states, 2 runs (96 to 103 atoms): 52 to 83 s each on 16 vCPUs (AMD EPYC).", "RPBE single point on a slab in our DFT code, with a search for lower electronic states, 2 runs (96 to 103 atoms): 39 to 68 s each on 16 vCPUs (AMD EPYC).", "searches for saddles and their ends with a learned potential, and not DFT (103 atoms): 30 s on one shared H100.", "rev-vdW-DF2 force constants of an adsorbate by finite differences in our DFT code, 2 runs (103 atoms): 831 to 1,002 s each on 16 vCPUs (AMD EPYC, Intel Xeon)."]}